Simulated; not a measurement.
{"material": "amorphous Sn₅₀Zn₅₀ oxide", "family": "amorphous oxide semiconductors", "design": {"base": "Sn", "second": "Zn", "second_percent": 50, "third": null, "third_percent": 0, "fourth": null, "fourth_percent": 0}, "nominal_atomic_percent": {"O": 60.0, "Sn": 20.0, "Zn": 20.0}, "method": "One cell of this glass, which learned potentials quenched from the melt and DFT then relaxed. One cell's values scatter about the glass's. Springs kept the hot anions from pairing. So fast a quench leaves more disorder than a real glass has, and the composition may really crystallise or unmix. VASP then calculated the cells in r²SCAN+rVV10 at one k-point, without spin. A cell counts as relaxed if no force is over 0.15 eV/Å. A learned potential proposes how the ions follow a strain or a field, and directions in which it slides are pinned. That can leave one cell's modulus a fifth too high. The moduli are Voigt's averages, an upper bound. Neighbours are counted within 1.32 times the cation's usual distance to its three nearest anions, and their means are over the cations. The mean bond length averages each kind of bond's median. The formation energy is from the elements' crystals and molecules, whose runs had their own cutoff and k-meshes, with no correction. The electrons' responses are plain r²SCAN's. ε∞ is from our DFT code, by perturbation theory on a 3×3×3 mesh, with the cells as VASP had relaxed them. The ions' part of κ is VASP's, with Born charges from a finite field at one k-point. The spectrum is VASP's, of independent electrons on a 3×3×3 mesh, with the empty bands raised by HSE06's shift. Tauc's line is fitted where α is 30,000 to 200,000 per cm, and no gap is given where it ends well below the cells' lowest transitions. The index is at 633 nm, from our DFT code's ε∞, with that spectrum's dispersion.", "check_against_measurements": {"summary": "Against measurements on dense films and bulk glasses of oxides and oxynitrides, this method's mean error, and its root-mean-square error in a change, were: density 1% low and 5% (45 cases); Young's modulus 18% low and 21% (29 cases); index 1% high and 3% (34 cases); dielectric constant κ 3% low and 37% (76 cases); Tauc gap 13% low and 23% (31 cases, and 1 with no value). Over amorphous materials of all sorts, they were 1% high and 2% for 50 bond lengths, and 1% high and 13% for 53 coordination numbers. No formation energy or thermal conductivity was compared. Those cases had ε∞ from VASP's finite field at one k-point, so the index and κ with our DFT code's ε∞ haven't been compared with measurements.", "properties": {"density": {"bar": "met", "least_change_taken_as_resolved": "12%"}, "Young's modulus": {"bar": "missed, with an error in a change of 21% (23% among films), against a bar of 11% and 64% for predicting no change", "least_change_taken_as_resolved": "26%"}, "refractive index": {"bar": "missed, with an error in a change of 4.1% among films, against a bar of 3.5% and 19% for predicting no change", "least_change_taken_as_resolved": "7%"}, "dielectric constant κ": {"bar": "missed, with an error in a change of 37% (45% among films), against a bar of 15% and 90% for predicting no change", "least_change_taken_as_resolved": "57%"}, "mean bond length": {"bar": "missed, with an error in a change of 2.7% among films, against a bar of 2% and 22% for predicting no change", "least_change_taken_as_resolved": "4%"}, "mean coordination number": {"bar": "missed, with an error in a change of 13% (15% among films), against a bar of 10% and 69% for predicting no change", "least_change_taken_as_resolved": "17%"}}}, "atoms_in_the_cell": {"O": 60, "Sn": 20, "Zn": 20}, "density_g_per_cm3": 6.203, "youngs_modulus_gpa": 125.605, "mean_coordination": 5.1, "mean_bond_length_angstrom": 2.035, "formation_energy_ev_per_atom": -1.7, "static_dielectric_constant": 14.056, "refractive_index": 2.109, "bulk_modulus_gpa": 118.896, "shear_modulus_gpa": 47.437, "electronic_dielectric_constant": 4.222, "hse06_gap_between_levels_at_gamma_ev": 2.308, "failures": [], "structure_from_the_learned_potential": {"cubic_cell_side_angstrom": 10.762, "positions_angstrom": {"O": [[1.429, 6.321, 8.257], [2.029, 0.813, 2.999], [4.507, 4.335, 0.359], [6.992, 2.769, 10.224], [3.928, 9.86, 1.7], [1.32, 10.524, 0.684], [4.019, 7.924, 4.004], [1.327, 4.865, 0.044], [1.809, 7.6, 0.469], [4.599, 1.545, 10.705], [7.486, 8.34, 0.607], [5.536, 10.758, 4.893], [4.634, 7.051, 9.079], [0.454, 1.112, 6.793], [9.497, 9.765, 1.779], [8.277, 0.397, 9.557], [0.463, 3.988, 7.037], [2.254, 2.319, 0.379], [2.661, 4.728, 5.23], [7.495, 7.636, 8.465], [9.252, 6.125, 6.816], [1.307, 8.615, 3.01], [5.294, 2.617, 5.574], [4.724, 7.455, 1.187], [2.389, 3.469, 2.932], [10.718, 3.003, 4.486], [6.655, 0.337, 1.145], [9.646, 7.129, 1.12], [2.859, 1.923, 5.414], [4.79, 1.986, 2.688], [7.924, 6.42, 3.096], [8.535, 10.671, 6.843], [0.025, 10.591, 4.421], [10.483, 4.564, 2.398], [0.616, 8.83, 6.64], [2.442, 9.136, 8.997], [5.76, 8.854, 6.967], [8.363, 4.348, 4.717], [10.034, 1.598, 1.558], [5.853, 1.348, 7.831], [4.285, 6.369, 6.516], [6.552, 4.772, 7.771], [3.396, 9.924, 6.527], [2.141, 6.051, 2.554], [0.051, 6.363, 4.544], [0.239, 0.131, 9.155], [2.974, 1.229, 8.047], [10.085, 8.15, 9.319], [7.178, 5.677, 10.462], [6.726, 7.038, 5.469], [9.545, 5.286, 9.472], [8.464, 2.898, 7.607], [6.574, 9.1, 3.021], [9.083, 8.504, 4.394], [4.973, 4.807, 3.58], [7.443, 3.43, 2.207], [10.435, 2.7, 9.407], [5.58, 9.782, 9.742], [2.633, 3.916, 8.469], [8.234, 1.273, 3.835]], "Sn": [[9.551, 1.151, 8.061], [5.728, 9.225, 0.975], [0.522, 1.488, 10.717], [5.635, 8.76, 4.875], [1.661, 10.317, 7.538], [7.852, 4.216, 9.223], [6.289, 0.918, 9.764], [0.523, 6.136, 1.316], [0.654, 4.546, 8.945], [4.412, 0.896, 6.425], [1.069, 4.698, 3.973], [8.571, 7.139, 10.102], [8.39, 8.234, 2.45], [9.15, 2.993, 3.142], [8.73, 6.491, 4.952], [3.028, 7.964, 2.187], [3.935, 3.203, 4.192], [0.484, 10.391, 2.518], [5.974, 6.727, 7.462], [3.366, 1.025, 1.549]], "Zn": [[3.535, 2.628, 9.519], [5.25, 6.041, 10.673], [0.484, 8.383, 4.795], [1.866, 2.621, 7.052], [2.844, 4.259, 1.233], [7.531, 9.41, 7.794], [1.088, 1.409, 4.744], [10.583, 7.348, 7.584], [9.513, 4.104, 6.292], [0.764, 9.066, 10.201], [8.556, 0.406, 0.845], [4.099, 6.117, 4.646], [8.962, 10.608, 4.972], [6.818, 4.884, 3.314], [6.408, 0.902, 3.297], [2.802, 5.388, 7.14], [2.699, 7.188, 9.456], [5.865, 3.181, 1.095], [6.64, 3.003, 6.806], [4.324, 9.108, 8.358]]}}, "structure_relaxed_by_dft": {"cubic_cell_side_angstrom": 10.751, "positions_angstrom": {"O": [[1.423, 6.315, 8.249], [2.036, 0.803, 3.008], [4.5, 4.312, 0.335], [6.985, 2.769, 10.212], [3.922, 9.852, 1.689], [1.321, 10.509, 0.687], [4.009, 7.93, 3.996], [1.322, 4.857, 0.05], [1.818, 7.589, 0.47], [4.598, 1.541, 10.696], [7.477, 8.326, 0.604], [5.53, 10.75, 4.883], [4.631, 7.047, 9.074], [0.456, 1.117, 6.786], [9.479, 9.758, 1.789], [8.275, 0.405, 9.554], [0.471, 3.987, 7.027], [2.249, 2.316, 0.378], [2.664, 4.718, 5.22], [7.492, 7.625, 8.457], [9.236, 6.107, 6.811], [1.286, 8.598, 2.99], [5.298, 2.612, 5.557], [4.72, 7.442, 1.189], [2.383, 3.454, 2.923], [10.703, 3.004, 4.484], [6.644, 0.34, 1.146], [9.637, 7.127, 1.125], [2.859, 1.92, 5.414], [4.783, 1.991, 2.689], [7.92, 6.41, 3.085], [8.526, 10.661, 6.838], [0.012, 10.579, 4.418], [10.462, 4.558, 2.386], [0.623, 8.816, 6.633], [2.433, 9.126, 8.994], [5.759, 8.852, 6.955], [8.34, 4.339, 4.71], [10.031, 1.601, 1.561], [5.846, 1.357, 7.826], [4.282, 6.361, 6.507], [6.553, 4.772, 7.764], [3.389, 9.91, 6.508], [2.147, 6.038, 2.553], [0.042, 6.355, 4.521], [0.238, 0.126, 9.144], [2.976, 1.225, 8.043], [10.073, 8.138, 9.314], [7.174, 5.662, 10.457], [6.722, 7.031, 5.458], [9.541, 5.278, 9.472], [8.451, 2.891, 7.597], [6.568, 9.083, 3.019], [9.065, 8.494, 4.4], [4.96, 4.802, 3.563], [7.449, 3.436, 2.182], [10.422, 2.702, 9.397], [5.577, 9.767, 9.735], [2.636, 3.918, 8.461], [8.226, 1.28, 3.831]], "Sn": [[9.542, 1.153, 8.049], [5.724, 9.215, 0.976], [0.523, 1.482, 10.7], [5.63, 8.753, 4.867], [1.661, 10.302, 7.53], [7.85, 4.209, 9.213], [6.282, 0.917, 9.755], [0.523, 6.131, 1.314], [0.656, 4.542, 8.937], [4.412, 0.895, 6.42], [1.068, 4.692, 3.962], [8.56, 7.126, 10.093], [8.38, 8.223, 2.446], [9.14, 2.994, 3.133], [8.716, 6.478, 4.949], [3.024, 7.962, 2.184], [3.929, 3.203, 4.191], [0.479, 10.387, 2.518], [5.971, 6.721, 7.455], [3.364, 1.027, 1.551]], "Zn": [[3.55, 2.653, 9.525], [5.248, 6.026, 10.671], [0.476, 8.387, 4.788], [1.866, 2.619, 7.055], [2.848, 4.267, 1.235], [7.521, 9.406, 7.797], [1.082, 1.405, 4.749], [10.563, 7.338, 7.572], [9.509, 4.071, 6.273], [0.756, 9.052, 10.197], [8.548, 0.409, 0.845], [4.092, 6.116, 4.635], [8.928, 10.578, 4.962], [6.803, 4.879, 3.304], [6.405, 0.912, 3.296], [2.792, 5.385, 7.122], [2.693, 7.174, 9.448], [5.853, 3.158, 1.103], [6.626, 3.021, 6.791], [4.319, 9.091, 8.36]]}}, "run_times": ["r²SCAN response to a field in our DFT code, 4 runs (100 atoms): 29 to 33 s each on one H100."]}